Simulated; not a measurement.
{"formula": "Y5Ru2", "space_group": "C2/c", "property": "dilute substitutional solute", "of": {"solute": "Sr"}, "method": {"name": "r²SCAN supercell, relaxed in a fixed cell and corrected for its strain", "program": "dft", "known_error": "In pure non-magnetic metals, plain r²SCAN missed 22 measured heats of solution by 0.13 eV on average and up to 0.5, 32 changes of volume by 0.6 Å³ and up to 3.8, with transition metals' the worst, and 18 bindings with a vacancy by 0.07 eV and up to 0.2, and all three heats at saturation were 0.3 to 0.7 eV too high; no compound was checked."}, "notes": ["One atom of Sr took the place of one of Y or Ru in a supercell of 56 atoms that repeats every 9.7 Å, and the atoms were relaxed in the fixed cell. Each of four unlike sites was calculated.", "An element's sites are numbered in the order in which the structure lists them."], "values": {"replaces": "Y", "site": ["Y", "8f", 0.0935, 0.3905, 0.9114], "heat_of_solution_from_its_element_eV": 0.76, "chemical_potential_of_the_replaced_atom_for_that_heat_from_its_element_eV": -0.26, "heat_of_solution_at_saturation_eV": 0.76, "change_of_volume_Å3_per_solute_atom": 6.7}, "structure": {"cell": {"a": 15.847, "b": 6.387, "c": 7.271, "beta": 97.19}, "sites": [["Y", "4e", 0, 0.0766, 0.25], ["Y", "8f", 0.0935, 0.3905, 0.9114], ["Y", "8f", 0.2156, 0.0759, 0.3154], ["Ru", "8f", 0.1113, 0.2164, 0.5767]], "relaxed_in": "r²SCAN", "starting_structure": "a calculated one from the Materials Project"}, "ground_state": {"method": "r²SCAN", "program": "dft", "energy_above_hull_meV_per_atom": 0, "magnetic_order": "none"}, "notes_on_the_results": {"notes": ["Its heat of solution on Y2 is 0.76 eV, counted from fcc Sr (space group Fm-3m, ferromagnetic in r²SCAN, unlike the real metal; the moments lower that metal by about 8 meV per Sr atom). That is for the growth of the host that favours the solute most, with a chemical potential, counted from the element at 0 K, of −0.26 eV for Y, in equilibrium with solid Y₇Ru₃ (structure by analogy). The heat would be 0.77 eV on Y3, 0.96 eV on Y1 and 2.95 eV on Ru, in the growth that favours each. So those differences needn't be site preferences. The Sr prefers the site of Y2 to that of Ru by 2.63 eV where the host is grown poorest in Y, and the site of Y2 to that of Ru by 2.01 eV where it is poorest in Ru. None of the compounds of Sr that were calculated would form first in that growth, so the heat at saturation is the same. The higher the heat at saturation, the less dissolves.", "With the Sr on Y2, relaxing moves the nearest atoms: 2 Ru by 0.16 Å outwards on average. The Sr ends 0.08 Å off the site, and as nearest neighbours has 2 Ru at 2.92 to 2.95 Å and 1 Y at 3.50 Å. By the cell's stress and the host's bulk modulus, each atom of Sr would swell the crystal by 6.7 Å³, or 26% of a mean atom's volume. This state has no moments, and no run started with one on the solute.", "On Y3 the Sr would change the volume by +7.7 Å³, and has 3 Ru at 3.01 to 3.24 Å and 4 Y at 3.44 to 3.61 Å. On Y1 it would change the volume by +9.5 Å³, and has 4 Ru at 3.05 to 3.14 Å and 6 Y at 3.43 to 3.65 Å. On Ru it would change the volume by +27.9 Å³, and has 8 Y at 3.11 to 3.70 Å.", "No site between the atoms was calculated. Each cell was relaxed again after the Sr had been pushed 0.3 Å off its place, so that no symmetry could hold it. That gained no more than 0.02 eV. A lower form may still have been missed. Zero-point motion and the entropy of vibrations are left out."]}, "run_times": {"this_property": ["Choice of a supercell: 3 s on 16 vCPUs (AMD EPYC).", "r²SCAN single point, 11 runs: from 60 s (14 atoms, 432 k-points) to 7.4 min (56 atoms, 16 k-points, spin-polarised) on 16 vCPUs, summing to 39 min.", "r²SCAN relaxation in a fixed cell, 12 runs (56 atoms, 16 k-points): from 64 s (4 steps) to 2.7 min (6 steps) on 16 vCPUs, summing to 23 min.", "Together these used 17 vCPU-hours.", "Its runs, timed or not, include those on the perfect crystal, but not any shared ones behind its elements' energies and its competing phases."]}}